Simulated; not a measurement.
{"formula": "LaCr2Al20", "space_group": "Fd-3m", "property": "surface energy and work function", "of": {"face": "(1 1 1)", "terminations": ["3 Al, with CrAl3 at 0.47 Å beneath it as cut", "La, with 3 Al at 0.72 Å beneath it as cut"]}, "method": {"name": "r²SCAN on a slab", "program": "dft", "known_error": "In our r²SCAN tests on four faces of Fe and Ni, work functions were 0.25 to 1.0 eV too low, and Fe's mean surface energy matched measurement; other magnets' are untested."}, "notes": ["The slab was started in the crystal's magnetic order, and no other was tried at the face.", "The surface stress is rough: in our test on one face of a metal, it went from 0.8 to 1.9 N/m with the mesh and the thickness.", "The moments are sizes, for each element's outermost atoms, however deep those lie. Each is within a sphere whose radius is about 0.4 of its atom's shortest bond, so a change in that bond at the face changes the value by that alone.", "The cut breaks 33.2 Al–Al (2.71 to 3.11 Å), 13.3 La–Al (3.13 to 3.23 Å) and 3.3 Cr–Al (2.56 Å) bonds per nm², for the two new faces together.", "The slab's two sides differ, so its energy and stress are their means, and any pair of numbers is in the order of the terminations.", "The slab is bare and stoichiometric. A learned potential (PET-OMat) chose its cut and starting positions, from which r²SCAN relaxed it, with its middle held. A reconstruction may have been missed, and no other thickness was tried.", "The remaining notes are on the crystal's structure and ground state.", "r²SCAN puts the magnetic metals Cr, Fe and Co too low in energy beside many of their compounds, so one that has been made can seem unstable, most of all where that element is among its competing phases.", "r²SCAN can give a metal moments that are too large, or that the real one lacks, and can choose the wrong order."], "values": {"mean_surface_energy_J_per_m2": 1.02, "work_function_eV": [4.36, 3.35], "mean_tensile_surface_stress_averaged_over_directions_N_per_m": 2.4, "outer_atoms_move_out_from_slab_middle_A": [{"Al": 0.04}, {"La": -0.14}], "moment_within_spheres_of_topmost_atoms_μB": [{"Cr": 2.98}, {"Cr": 1.7}], "their_moment_within_spheres_in_the_crystal_μB": [{"Cr": 1.76}, {"Cr": 1.76}]}, "structure": {"origin_choice": 2, "cell": {"a": 14.443}, "sites": [["La", "8a", 0.125, 0.125, 0.125], ["Cr", "16d", 0.5, 0.5, 0.5], ["Al", "16c", 0, 0, 0], ["Al", "48f", 0.4894, 0.125, 0.125], ["Al", "96g", 0.0579, 0.0579, 0.3277]], "relaxed_in": "r²SCAN", "starting_structure": "a measured one from the Crystallography Open Database", "slab": {"atoms": 92, "thickness_A": 16.7, "surface_cell": {"a": 10.21, "b": 10.21, "gamma": 120.0}}}, "ground_state": {"method": "r²SCAN", "program": "dft", "energy_above_hull_meV_per_atom": 4, "magnetic_order": "ferromagnetic"}, "notes_on_the_results": {"notes": ["Another cut of this face gives 1.01 J/m², as the mean of its two sides."]}, "run_times": {"this_property": ["The learned potential PET-OMat, first guess at the structure, which DFT may not use (46 atoms): 13 s on 4 vCPUs (AMD EPYC).", "The learned potential PET-OMat, screening and relaxations of candidate slabs, 4 runs: from 52 s (at most 96 atoms, 1 face) to 4.7 min (at most 200 atoms, 4 faces) on 16 vCPUs (Intel Xeon), summing to 7.9 min.", "r²SCAN relaxation in a fixed cell, 6 runs (92 atoms, spin-polarised, cell with vacuum): from 1.8 min (16 k-points, 5 steps) to 6.1 min (16 k-points, 8 steps) on 16 vCPUs, summing to 22 min.", "r²SCAN single point, 9 runs (spin-polarised): from 1.9 min (92 atoms, 36 k-points, cell with vacuum) to 5.3 min (92 atoms, 24 k-points, cell with vacuum) on 16 vCPUs (AMD EPYC), summing to 27 min.", "Together these used 15 vCPU-hours.", "These runs were for 6 cuts of its faces together."]}}